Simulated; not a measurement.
{"formula": "Mg4GaBi2", "space_group": "P1", "property": "band gap", "method": {"name": "HSE06, without phonons or spin–orbit coupling, but for the values that name the coupling", "program": "dft", "known_error": "In our tests HSE06 closed several narrow gaps, of up to 0.3 eV, and an optical one of 0.75 eV. A zero can also be false where the real crystal has a lower symmetry."}, "values": {"band_gap_eV": 0.0, "band_gap_with_spin_orbit_eV": 0.0}, "structure": {"cell": {"a": 6.565, "b": 7.532, "c": 8, "alpha": 110.78, "beta": 97.96, "gamma": 105.23}, "sites": [["Mg", "1a", 0, 0, 0], ["Mg", "1a", 0.0011, 0.2816, 0.3892], ["Mg", "1a", 0.0615, 0.7785, 0.3481], ["Mg", "1a", 0.2486, 0.6823, 0.9789], ["Mg", "1a", 0.4334, 0.5138, 0.2515], ["Mg", "1a", 0.5597, 0.1109, 0.9736], ["Mg", "1a", 0.6834, 0.5343, 0.9157], ["Mg", "1a", 0.7563, -0.0015, 0.5792], ["Ga", "1a", 0.7072, 0.8752, 0.2047], ["Ga", "1a", 0.9725, 0.3894, 0.0762], ["Bi", "1a", 0.2144, 0.2484, 0.7983], ["Bi", "1a", 0.4115, 0.7125, 0.6472], ["Bi", "1a", 0.4098, 0.1062, 0.3078], ["Bi", "1a", 0.8856, 0.6341, 0.6302]], "relaxed_in": "r²SCAN", "starting_structure": "a calculated one from the Alexandria database"}, "ground_state": {"method": "r²SCAN", "program": "dft", "energy_above_hull_meV_per_atom": 144, "band_gap_eV": 0.0, "band_gap_with_spin_orbit_eV": 0.0, "magnetic_order": "none"}, "notes_on_the_results": {"notes": ["The valence and conduction bands overlap, by at least 0.62 eV.", "When HSE06 is made self-consistent with spin–orbit coupling, any gap is still under 0.05 eV."]}, "run_times": {"this_property": ["HSE06 single point with band energies (14 atoms, 48 k-points, bands at 13 k-points): 36 s on 32 vCPUs (AMD EPYC).", "HSE06+SOC single point with band energies (14 atoms, 48 k-points, bands at 3 k-points): 5.0 min on 32 vCPUs (AMD EPYC).", "Together these used 3.0 vCPU-hours."]}}